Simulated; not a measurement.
{"formula": "BeCr2O4", "space_group": "Pnma", "property": "band gap and magnetic moments under pressure", "method": {"name": "r²SCAN+U (U = 1 eV on Cr), from cells of slightly less and more volume with the shape and atoms relaxed, at 0 K", "program": "dft", "known_error": "In our tests of r²SCAN on nine mostly stiff crystals without moments, the gap's dE/d ln V was on average 1.0 eV from the measured one and its dE/dP 7 meV per GPa, though a soft crystal's error per GPa can be many times that, and those tests say nothing of a magnet's slopes."}, "notes": ["The remaining notes are on the crystal's structure and ground state.", "In our tests on oxides, the gap in r²SCAN with a U missed measured ones by 0.5 eV on average, and was about as often too wide as too narrow.", "r²SCAN+U can choose the wrong magnetic order, or give one to a crystal that really has none."], "caution": "Some of these results are doubtful; see the notes after them.", "structure": {"cell": {"a": 9.821, "b": 5.668, "c": 4.559}, "sites": [["Be", "4c", 0.0927, 0.25, 0.4303], ["Cr", "4a", 0, 0, 0], ["Cr", "4c", 0.2689, 0.25, 0.9968], ["O", "4c", 0.0928, 0.25, 0.7751], ["O", "4c", 0.4392, 0.25, 0.2278], ["O", "8d", 0.1631, 0.0231, 0.2593]], "relaxed_in": "r²SCAN+U (U = 1 eV on Cr)", "starting_structure": "a calculated one from the Materials Project"}, "values": {"gap_slope_with_pressure_meV_per_GPa": null, "gap_slope_with_log_volume_eV": null, "least_direct_gap_slope_with_log_volume_eV": -2.06, "log_moment_slope_with_log_volume": 0.24, "hydrostatic_bulk_modulus_GPa": 221}, "ground_state": {"method": "r²SCAN+U", "program": "dft", "energy_above_hull_meV_per_atom": 0, "band_gap_eV": 3.04, "magnetic_order": "antiferromagnetic"}, "notes_on_the_results": {"notes": ["With 2% less and more volume (steps of 0.02 in ln V), and the shape and atoms relaxed, in the same magnetic order, the pressure changes by +4.62 and −4.24 GPa, which is a bulk modulus of 221 GPa. Each 1% of volume changes a by 0.35%, b by 0.38% and c by 0.27%.", "The r²SCAN+U gap changes by +45 meV when squeezed and by −68 meV when stretched. Those make no single slope, as the top of the valence bands moves to another k-point when squeezed. The squeezed side alone gives a dE/d ln V of −2.23 eV and the stretched side −3.39, and neither counts as a result.", "The least direct gap changes by +40 meV when squeezed and by −43 meV when stretched, so its dE/d ln V is −2.06 eV and its dE/dP is 9.3 meV per GPa.", "The integral of the spin density's size, which is 0.87 μB per atom, changes by −0.47% when squeezed and by +0.48% when stretched, so d ln m/d ln V is 0.24."]}, "run_times": {"this_property": ["r²SCAN+U relaxation in a fixed cell, 6 runs (28 atoms, 150 k-points, spin-polarised): from 61 s (2 steps) to 88 s (4 steps) on 16 vCPUs (AMD EPYC), summing to 7.7 min.", "r²SCAN+U single point with band energies, 3 runs (28 atoms, 150 k-points, spin-polarised): from 50 s (bands at 107 k-points) to 62 s (bands at 108 k-points) on 16 vCPUs (AMD EPYC), summing to 2.7 min.", "Together these used 2.8 vCPU-hours."]}}